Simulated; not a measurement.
{"formula": "CuNb13O33", "space_group": "C2/m", "property": "point defect", "of": {"defect": "interstitial H"}, "method": {"name": "DD-RSH-CAM supercell at one k-point, with the atoms held where r²SCAN left them after a search in PBEsol, and corrected for its size", "program": "VASP 6.6.1, with our DFT code for the band gap and the permittivities, and pydefect 0.10.1 for the correction", "known_error": "Hydrogen's levels were 0.13 eV from measured ones on average in eight semiconductors."}, "notes": ["Only its likeliest places were calculated, so a lower one may have been missed. Only the nearest neighbours are listed, so longer bonds may be left out.", "A shallow level's depth isn't the hybrid's own, since the model takes its mass and permittivity from the study in r²SCAN.", "The remaining notes are on the crystal's structure and ground state.", "r²SCAN binds monovalent Cu in oxides too weakly against divalent Cu and the metal, by about 0.1 eV for each Cu atom in our test against measurement. So it makes Cu₂O unstable against CuO and Cu, though the real one is stable.", "r²SCAN puts Cu's and Ag's filled d levels too high, so such a compound's gap is typically 0.8 to 1.5 eV too narrow, and can close."], "caution": "Some of these results are doubtful; see the notes after them.", "values": {"host_band_gap_eV": 3.02, "stable_charges": [1, 0], "transition_levels": [{"charges": "+1/0", "above_valence_band_eV": 3.02, "below_conduction_band_eV": 0.0, "kind": "shallow donor"}]}, "structure": {"cell": {"a": 22.619, "b": 3.811, "c": 15.502, "beta": 91.55}, "sites": [["Cu", "2a", 0, 0, 0], ["Nb", "2c", 0, 0, 0.5], ["Nb", "4i", 0.0694, 0, 0.7285], ["Nb", "4i", 0.088, 0, 0.1805], ["Nb", "4i", 0.1389, 0, 0.9665], ["Nb", "4i", 0.156, 0, 0.4082], ["Nb", "4i", 0.2242, 0, 0.6384], ["Nb", "4i", 0.2927, 0, 0.8726], ["O", "2d", 0, 0.5, 0.5], ["O", "4i", 0.0125, 0, 0.2116], ["O", "4i", 0.0345, 0, 0.6198], ["O", "4i", 0.0731, 0, 0.0486], ["O", "4i", 0.0825, 0, 0.4531], ["O", "4i", 0.102, 0, 0.8649], ["O", "4i", 0.129, 0, 0.2896], ["O", "4i", 0.1526, 0, 0.6931], ["O", "4i", 0.1821, 0, 0.113], ["O", "4i", 0.1959, 0, 0.5267], ["O", "4i", 0.2235, 0, 0.9307], ["O", "4i", 0.2512, 0, 0.3624], ["O", "4i", 0.2664, 0, 0.7637], ["O", "4i", 0.3201, 0, 0.5989], ["O", "4i", 0.3456, 0, 0.0028], ["O", "4i", 0.3884, 0, 0.8336], ["O", "4i", 0.4294, 0, 0.2536]], "relaxed_in": "r²SCAN", "starting_structure": "a measured one from the Crystallography Open Database"}, "ground_state": {"method": "r²SCAN", "program": "our DFT code", "energy_above_hull_meV_per_atom": 3, "magnetic_order": "none"}, "notes_on_the_results": {"notes": ["By its imaginary polar vibration the perfect crystal would distort at 0 K, and these numbers are for the undistorted form.", "Charges from +1 to −1 were calculated, in a supercell of 141 atoms whose images lie 11.4 Å apart. There, at one mean-value k-point, away from Γ, VASP relaxed twelve defect structures with PBEsol, and then, with r²SCAN, the best at each charge that the defect held. A relaxation stops, often at its first step in the second functional, once it is predicted to gain under 4 meV more in the first or 8 meV in the second, and that gain is counted. One that runs out of steps may have up to 50 meV left. The size correction (after Kumagai and Oba) uses a static permittivity taken as 42 to over 200 by axis. In our DFT code's perturbation theory with r²SCAN a polar vibration is imaginary, at 131i cm⁻¹, so the crystal has no static permittivity of its own, and that vibration is taken as real and very soft.", "VASP then ran DD-RSH-CAM on four of the defect's structures and on the perfect cell, with the atoms held. Those are the states that were stable in r²SCAN or might become so, and the hybrid hasn't tested any other charge. The valence-band top is the perfect cell's highest level, moved by r²SCAN's step from its k-point to the true top, and the gap of 3.0 eV is DD-RSH-CAM's by our DFT code. DD-RSH-CAM's share of exact exchange falls from 100% at short range to 19% at long range, which is the inverse of the crystal's electronic permittivity, and is half way between at 0.4 Å. Where a band edge is made of d levels whose shell isn't full, DD-RSH-CAM's gap can be far too wide: by 1 to 3 eV in the monoxides from MnO to NiO (Liu et al., 2020, J. Phys.: Condens. Matter 32, 015502). In our tests it is 0.7 eV too wide in TiO₂, whose shell is empty, and in LiCoO₂, whose cobalt has no moment, it is 6.5 eV where HSE06 gives 4.2. In our tests DD-RSH-CAM gives Cu₂O its measured gap, but makes those of CuCl, CuBr and CuI 0.5 to 0.8 eV too wide.", "As the Fermi level rises through the gap, the defect's charge goes from +1 to 0. (+1/0) is shallow: no deeper state of its electron was found, and a hydrogen-like model with a calculated band mass of 0.83 free-electron masses binds it by under 0.01 eV. No negative state was found to be stable in the gap (though the crossing (+1/−1) lies only 0.24 eV inside the conduction band).", "Counting from the valence-band top, the study from r²SCAN's energies, in HSE06's gap of 2.0 eV, has (+1/0) shallow, under 0.01 eV from the conduction-band bottom by a hydrogen-like model.", "At a charge of +1, it has 1 O at 1.02 Å.", "At a charge of 0, DD-RSH-CAM leaves a force of 0.9 eV/Å, net of any in the perfect cell, on an atom of a localised state that misses being stable by 0.38 eV, so that state might gain up to some tenths of an eV by relaxing.", "These further numbers aren't settled. Another state at a charge of 0 isn't counted, since some of the charge is in a band. If it is counted, then by DD-RSH-CAM's own states, at +1, 0 and −1, (+1/0) lies 0.36 eV below the conduction-band bottom. The energy of so spread an electron depends on the cell. At its one k-point, the perfect crystal's lowest empty level lies 0.00 eV above the conduction-band bottom, and the electron gains up to 0.27 eV by exchange with itself."]}, "run_times": {"this_property": ["Our DFT code, r²SCAN DFPT permittivity and Born charges with their ground state (47 atoms, 40 k-points, further k-points of its own for the field's response): 2.7 min on 16 vCPUs (AMD EPYC).", "Our DFT code, RPA@r²SCAN dielectric matrix at one q-point with its ground state (47 atoms, 3 k-points, 2,786 empty bands, 100 eV screening cutoff): 5.2 min on 16 vCPUs (AMD EPYC).", "Our DFT code, DD-RSH-CAM single point (47 atoms, 20 k-points): 5.2 min on 32 vCPUs (Intel Xeon).", "Our DFT code, DD-RSH-CAM's screened stand-in single point with band energies (47 atoms, 20 k-points, bands at 3 k-points): 8.6 min on 32 vCPUs (Intel Xeon).", "Our DFT code, r²SCAN single point (47 atoms, 20 k-points): 11 s on 16 vCPUs (AMD EPYC).", "Our DFT code, HSE06 single point with band energies (47 atoms, 20 k-points, bands at 3 k-points): 8.5 min on 32 vCPUs (Intel Xeon).", "Our DFT code, r²SCAN single point with band energies (47 atoms, 40 k-points, bands at 4 k-points): 11 s on 16 vCPUs (AMD EPYC).", "Our DFT code, r²SCAN DFPT Γ-point phonons, permittivity and Born charges with their ground state (47 atoms, 40 k-points, further k-points of its own for the field's response): 9.4 min on 16 vCPUs (AMD EPYC).", "pydefect, finite-size charge corrections, 17 runs: 2 to 5 s each on 4 vCPUs, summing to 49 s.", "Its runs, timed or not, include those on the perfect crystal, and the semilocal search for the defect's structures."]}}